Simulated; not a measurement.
{"formula": "MnCoAl2", "space_group": "P4/mmm", "property": "Raman spectrum", "method": {"name": "harmonic modes at Γ, from force constants by displacements in r²SCAN", "program": "The DFT code, with our own scripts for the modes and their symmetries", "known_error": "In our tests on 8 metals, half of 23 measured Raman lines were met within 2.1%, but three were 13 to 15% off."}, "notes": ["The lines' areas aren't calculated.", "Scattering by magnons is left out.", "The k-points can move a metal's low modes far: in our tests a denser mesh raised one by half in one metal, and made a large imaginary one real in another.", "The remaining notes are on the crystal's structure and ground state.", "r²SCAN puts the magnetic metals Cr, Fe and Co too low in energy beside many of their compounds, so one that has been made can seem unstable, most of all where that element is among its competing phases.", "r²SCAN can give a metal moments that are too large, or that the real one lacks, and can choose the wrong order."], "caution": "Some of these results are doubtful; see the notes after them.", "values": {"lines_allowed_by_symmetry": 2, "strongest_line_cm-1": null, "strongest_line_percent_of_area": null, "strongest_line_efficiency_1e-9_per_cm_per_sr": null, "total_efficiency_1e-9_per_cm_per_sr": null, "lines": [{"frequency_cm-1": 279, "symmetry": "Eg", "kinetic_energy_and_motion": "Al 100%"}, {"frequency_cm-1": 354, "symmetry": "A1g", "kinetic_energy_and_motion": "Al 100%"}], "optical_modes_by_where_symmetry_allows_them": {"Raman": "A1g + Eg", "infrared": "2A2u + 2Eu"}}, "structure": {"cell": {"a": 2.801, "c": 6.32}, "sites": [["Mn", "1a", 0, 0, 0], ["Co", "1b", 0, 0, 0.5], ["Al", "2h", 0.5, 0.5, 0.2737]], "relaxed_in": "r²SCAN", "starting_structure": "a calculated one from the Materials Project"}, "ground_state": {"method": "r²SCAN", "program": "dft", "energy_above_hull_meV_per_atom": 20, "magnetic_order": "ferrimagnetic"}, "notes_on_the_results": {"notes": ["In r²SCAN the crystal has no gap, so any laser would be in resonance.", "A separate calculation of its harmonic spectrum, by frozen waves, found no imaginary mode at its own wavevectors.", "The remaining notes are on the crystal's structure and ground state.", "Learned potentials relaxed some other structures of this formula and put them higher, and DFT didn't calculate them, so one may still be lower."]}, "run_times": {"this_property": ["r²SCAN finite-difference Γ-point phonons with their ground state (4 atoms, 4,046 k-points, spin-polarised): 2.2 min on 16 vCPUs (AMD EPYC)."]}}